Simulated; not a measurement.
{"property": "migration barrier, by several methods", "host": "AlN", "host_structure": "wurtzite", "defect": "interstitial Cr", "charge": 3, "unpaired_electrons": 3, "definition": "The highest point of the lowest path that was found on which the guest can travel without end in at least one direction, counted from the defect's lowest form (a form is a relaxed local minimum), at a fixed charge and spin. As for diffusion in equilibrium, the path needn't pass through that form, though a guest that starts there has to get out of it first. The guest may take a host atom's site while that atom stays beside it (within 3.3 Å for the lowest form, unless the path has a lower one, and about 4.7 Å on the way, or 0.3 Å more in the larger cell). It leaves out the energy to form the defect, and any trapping at others. That path is r²SCAN's, for travel within the (0 0 1) plane. A rough first look in r²SCAN tried the charges +3, +2, +1 and 0. This one was taken as the lowest of those over part of the gap. It needn't be the stable one at a given Fermi level.", "in_every_method": "The structures are r²SCAN's, in fixed supercells on the host's r²SCAN lattice, and the other methods' values are at those. A method shares the doubts of those that it builds on. There is no zero-point, thermal or spin–orbit term, and the two functionals have no added dispersion term. The number of unpaired electrons is held. A charged cell has a uniform background, and no correction, which would nearly cancel in a barrier.", "check_against_measurements": "Only the two functionals were set against measurements of anything like this defect. The search can miss a lower form or path, which no later method would mend, and a measured barrier can include trapping or be along a harder direction.", "methods": [{"method": "r²SCAN", "program": "dft", "how": "Plane-wave PAW DFT, on the host's r²SCAN lattice, with the supercell fixed and all atoms free. Forms were relaxed from many starts and joined by climbing-image elastic bands, in r²SCAN at 420 eV, in 96 sites with one mean-value k-point. The search then went on from its low forms and hops in 300 sites with the Γ point. In all it took 111 relaxations and 114 bands in r²SCAN. r²SCAN's barrier is from single points on the deciding structures, at 520 eV with one mean-value k-point. Those runs were made earlier, and aren't among the times below.", "known_error": "It missed 10 loosely measured barriers of interstitials, most in nitrides, by 0.43 eV on average (at worst 1.15 too low).", "barrier_eV": 2.41}, {"method": "HSE06", "program": "dft", "how": "r²SCAN's value, plus the change from r²SCAN to HSE06 in self-consistent single points, in 96 sites at 520 eV with one mean-value k-point.", "known_error": "With its own structures it did about as well as r²SCAN on those.", "barrier_eV": 2.36}, {"method": "RPA+ on r²SCAN's orbitals", "program": "dft", "how": "r²SCAN's value, plus the change from r²SCAN to exact exchange with random-phase correlation and a local short-range correction, evaluated once on r²SCAN's orbitals. That is for the whole cell of 96 sites at 500 eV, without the cores' correlation, at the one k-point (½, ½, 0).", "known_error": "It wasn't checked on this sort of defect, and was no nearer than r²SCAN to other guests' measured barriers. Another k-point moved its change by up to 0.24 eV in a test with a small gap, and by 0.03 or less in four others.", "barrier_eV": 2.47, "each_run_with_its_scf": ["12.1 minutes on 32 vCPUs, with 20 GiB", "11.9 minutes on 32 vCPUs, with 20 GiB"]}, {"method": "RPA+ on HSE06's orbitals", "program": "dft", "how": "HSE06's value, plus the change from HSE06 to exact exchange with random-phase correlation and a local short-range correction, evaluated once on HSE06's orbitals. That is for the whole cell of 96 sites at 500 eV, without the cores' correlation, at the one k-point (½, ½, 0).", "known_error": "It wasn't checked on this sort of defect, and was no nearer than r²SCAN to other guests' measured barriers. Other k-points moved its change by up to 0.05 eV in five hops in Si and Ge.", "barrier_eV": 2.52, "each_run_with_its_scf": ["15.1 minutes on 32 vCPUs, with 32 GiB", "14.1 minutes on 32 vCPUs, with 32 GiB"]}, {"method": "CCSD(T) embedded in RPA+", "program": "dft", "how": "The value in RPA+ on HSE06's orbitals, plus the change when coupled cluster with singles, doubles and perturbative triples replaces it for a region around the defect, in the same cell and at the same k-point. It keeps about 8 to 11 virtual natural orbitals for each occupied one, with an MP2 correction for more. The rest of the crystal stays in RPA+.", "known_error": "It wasn't checked on this sort of defect, and was no nearer than r²SCAN to other guests' measured barriers. A larger region or more virtual orbitals moved it by up to 0.03 eV in five simple closed-shell hops.", "why_null": "It wasn't run, since a region of whole shells, with all the nearest neighbours of the atoms that change, would have over about 33 occupied orbitals, the limit that was set for these machines' memory.", "barrier_eV": null}], "structures": {"about": "r²SCAN's places in the smaller cell, in Å, of the atoms near the change, at the minimum and then at the saddle, where like atoms are paired by nearness. The saddle needn't lie beside the minimum, so the arrows needn't show a single hop, and an atom's periodic image may be nearer to the guest than the place that is shown.", "unit_cell_ang": [[3.107, 0.0, 0.0], [-1.553, 2.69, 0.0], [0.0, 0.0, 4.978]], "supercell_ang": [[0.0, 0.0, 9.957], [0.0, 10.762, 0.0], [-9.32, 5.381, 0.0]], "atoms": ["Cr 0.00 0.00 0.00 → -0.07 0.70 -0.38", "Al 0.00 1.76 -1.66 → 1.14 2.31 -1.97", "N 0.00 3.54 -1.51 → 0.03 3.61 -1.54", "N 1.50 0.65 -1.39 → 1.61 0.64 -1.45", "N 0.00 1.51 1.22 → 0.00 1.57 1.25", "N -1.50 0.65 -1.39 → -1.62 0.61 -1.40", "N 0.00 1.63 -3.70 → 0.11 1.69 -3.73", "N 3.06 3.38 -1.41 → 2.88 3.27 -1.46", "N 1.50 -1.02 1.01 → 1.54 -1.05 1.06", "N -1.50 -1.02 1.01 → -1.56 -1.05 1.06", "Al 1.74 -1.23 -0.96 → 1.62 -1.22 -0.84", "Al -1.74 -1.23 -0.96 → -1.68 -1.22 -0.84", "N 0.00 -1.91 -1.36 → -0.02 -1.97 -1.41", "Al 0.00 3.58 -3.42 → -0.10 3.63 -3.50", "Al 1.63 0.65 -3.38 → 1.64 0.54 -3.57", "Al 1.55 4.32 -0.82 → 1.51 4.46 -0.74", "Al 3.10 1.60 -0.79 → 3.22 1.51 -0.71", "Al 1.64 0.76 1.83 → 1.61 0.68 1.81", "Al -1.64 0.76 1.83 → -1.64 0.70 1.81", "Al -1.63 0.65 -3.38 → -1.54 0.72 -3.29", "Al 0.00 -2.06 1.73 → -0.02 -1.99 1.67", "Al 3.10 3.40 -3.32 → 3.14 3.43 -3.42", "N 1.59 4.33 -3.94 → 1.57 4.32 -3.94", "N 3.12 1.60 -3.88 → 3.12 1.60 -3.90", "Al -1.55 4.32 -0.82 → -1.56 4.29 -0.83", "Al -3.10 1.60 -0.79 → -3.12 1.58 -0.80"]}, "run_times": ["r²SCAN single point, in the DFT code, 2 runs (97 atoms): 14 to 17 s each on 16 vCPUs (AMD EPYC).", "HSE06 single point, in the DFT code, 2 runs (97 atoms): 73 to 81 s each on 16 vCPUs (AMD EPYC).", "RPA+ single point on r²SCAN's orbitals, in the DFT code, 2 runs (97 atoms): 713 to 725 s each on 32 vCPUs (AMD EPYC).", "RPA+ single point on HSE06's orbitals, in the DFT code, 2 runs (97 atoms): 848 to 904 s each on 32 vCPUs (AMD EPYC)."]}